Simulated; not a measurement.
{"formula": "RbScSnCl6", "space_group": "P312", "property": "spin–orbit splittings at the band edges", "method": {"name": "r²SCAN with spin–orbit coupling", "program": "dft", "known_error": "In our tests on 11 semiconductors with no atom heavier than tellurium, r²SCAN's split-off energies were typically 5% under the measured ones (in Carrier and Wei, arXiv:cond-mat/0403409), while its gaps are usually too narrow, and its spin splittings have had only one test against measurement (Sakano et al., arXiv:1205.3005)."}, "notes": ["The bands, and so the gap, were made self-consistent with spin–orbit coupling, with no atom moved.", "Coordinates of k are in the reciprocal axes of the conventional cell.", "The remaining notes are on the crystal's structure and ground state.", "The gap of a halide in r²SCAN+rVV10 is typically 25 to 35% too narrow, by our tests."], "structure": {"cell": {"a": 7.024, "c": 6.703}, "sites": [["Rb", "1a", 0, 0, 0], ["Sc", "1d", "1/3", "2/3", 0.5], ["Sn", "1f", "2/3", "1/3", 0.5], ["Cl", "6l", 0.0348, 0.3887, 0.2827]], "relaxed_in": "r²SCAN+rVV10", "starting_structure": "a calculated one from the Alexandria database"}, "values": {"r²SCAN_gap_without_the_coupling_eV": 3.26, "r²SCAN_gap_with_the_coupling_eV": 3.23, "valence_top_at": "near k = (0.67, −0.33, 0.29)", "conduction_bottom_at": "near k = (0.37, −0.17, 0.04)", "valence_spin_splitting_meV": 21, "conduction_spin_splitting_meV": 22}, "ground_state": {"method": "r²SCAN+rVV10", "program": "dft", "energy_above_hull_meV_per_atom": 44, "magnetic_order": "none"}, "notes_on_the_results": {"notes": ["Without the coupling, neither edge is a threefold level that lies clear of the other bands, so no split-off energy is given.", "Spins at the valence edge: the band's two branches lie 21 meV apart, with their spins along [0 0 1]. The edge is a valley away from the k-points at which time reversal makes them meet, so it has no linear coefficient. Of such points the band comes nearest to the edge at L, 65 meV lower, near which its branches part by 2αk, with α of 0.06 eV Å roughly along [0 1 0], under 0.05 along [2 1 0], and next to nothing at right angles to both.", "Spins at the conduction edge: the band's two branches lie 22 meV apart. The edge is a valley away from the k-points at which time reversal makes them meet, so it has no linear coefficient."]}, "run_times": {"this_property": ["r²SCAN single point, 2 runs (9 atoms): 13 s (4×4×4 k-mesh) and 19 s (150 k-points) on 4 vCPUs (Intel Xeon).", "r²SCAN single point with band energies, 2 runs (9 atoms, 4×4×4 k-mesh, bands at 36 k-points): 23 to 24 s each on 4 vCPUs (Intel Xeon).", "r²SCAN+SOC single point with band energies (9 atoms, 4×4×4 k-mesh, with a search for the band edges over many further k-points): 26 s on 16 vCPUs (Intel Xeon).", "Together these used 12 vCPU-minutes."]}}